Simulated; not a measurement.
{"formula": "HfTi2Nb3", "space_group": "P-1", "property": "orbital make-up of the electronic states", "method": {"name": "r²SCAN, with Löwdin's projections of the states", "program": "our DFT code", "known_error": "In our tests on 61 crystals, our DFT code and VASP agreed within 0.05 eV on a centre and 1 point on a share nine times in ten, but another choice of orbitals often changes a share by 10 to 60% of itself, and typically moves a centre by 0.1 eV, or by 0.3 for an early metal's d and 0.7 for a metal's p."}, "notes": ["Our DFT code projects the states on free atoms' orbitals, made orthogonal by Löwdin's method, and our own script averages over energy, so counts and shares are approximate.", "A shell's centre is the mean energy of the middle 80% of its filled states, over all its element's atoms, and its marks are the means around their 10% and 90% points. Its count includes its share of the bonds, so a formally empty shell has one too.", "Energies are from the Fermi level, and states are counted down to −17 eV. A shell may have gaps between its marks, so its centre is a mean and needn't be a level. Weight in a distant band can pull a mark far out, and the centre too.", "Densities of states are of both spins, and are converged to about 5%, except beside narrow peaks and in dips. Those at the Fermi level are averaged over about 0.1 eV, so beside a steep edge they take in its tail.", "The rest of the states lies in shells that aren't named, such as most elements' outer s, or in no orbital, as between the atoms. Most metals' empty p shells aren't projected on, so their neighbours' counts and shares take in part of that weight.", "These states are calculated without spin–orbit coupling, which would split Hf 5d."], "values": {"filled_shells": {"Hf 5d": {"electrons_per_atom": 3.0, "centre_eV": -1.58, "lower_mark_eV": -3.1, "upper_mark_eV": -0.3}, "Ti 3d": {"electrons_per_atom": 2.8, "centre_eV": -1.2, "lower_mark_eV": -2.8, "upper_mark_eV": -0.2}, "Nb 4d": {"electrons_per_atom": 4.4, "centre_eV": -1.59, "lower_mark_eV": -3.1, "upper_mark_eV": -0.4}}, "states_at_the_fermi_level_per_eV_per_atom": 1.34, "mean_states_per_eV_per_atom_in_ranges_from_the_fermi_level": {"−1.5 to 0 eV": 1.49, "−0.3 to 0 eV": 1.47, "0 to 0.3 eV": 1.3, "0 to 1.5 eV": 0.94}, "shares_at_the_fermi_level_percent": {"Nb 4d": 38, "Ti 3d": 35, "Hf 5d": 13, "the rest": 14}, "states_at_the_fermi_level_per_eV_per_atom_of_its_element": {"Hf 5d": 1.04, "Ti 3d": 1.4, "Nb 4d": 1.02}}, "structure": {"cell": {"a": 5.448, "b": 5.84, "c": 7.386, "alpha": 104.8, "beta": 95.7, "gamma": 100.18}, "sites": [["Hf", "2i", 0.0907, 0.1177, 0.336], ["Ti", "2i", 0.2551, 0.8527, 0.9793], ["Ti", "2i", 0.443, 0.1309, 0.6801], ["Nb", "2i", 0.0682, 0.6104, 0.3102], ["Nb", "2i", 0.261, 0.3692, 0.0057], ["Nb", "2i", 0.4009, 0.6132, 0.6493]], "relaxed_in": "r²SCAN", "starting_structure": "a calculated one from the Alexandria database"}, "ground_state": {"method": "r²SCAN", "program": "our DFT code", "energy_above_hull_meV_per_atom": 64, "magnetic_order": "none"}, "notes_on_the_results": {"notes": ["Within 1.5 eV of the Fermi level the density of states, per eV and atom and averaged over about 0.1 eV, is highest (1.66) at −1.25 eV. It stays above half of that from −1.53 to +0.93 eV, which reaches beyond those 1.5 eV. Within 1.5 eV of the Fermi level it is lowest (0.40) at +1.30 eV."]}, "run_times": {"this_property": ["Our DFT code, r²SCAN single point with density of states (12 atoms, 245 k-points, 1,560-point k-mesh for the density of states): 1.9 min on 16 vCPUs (AMD EPYC)."]}}